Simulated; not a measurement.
{"formula": "Si2ON2", "space_group": "Cmc2_1", "property": "a dopant's or impurity's charge states, levels and formation energy", "of": {"defect": "Na on Si's site"}, "series": ["Guests on Si's site in Si2ON2 (Cmc2_1)", "Na on Si's site in different crystals"], "results": {"r²SCAN": {"method": {"name": "r²SCAN supercell at one k-point, searched from several starting structures in PBEsol, corrected for its size, and set against HSE06's band edges, with the energies of the states that are stable or nearly so from a larger supercell of 160 atoms", "program": "VASP 6.6.1 for the supercells and the alignment of the band edges, and our DFT code for the host's permittivities, gap in HSE06 and competing phases, with our own scripts for the search, the relaxations and the size correction", "known_error": "As it's run here, against 16 measured levels of s and p elements on a site (12 in Si or Ge), this method was 0.09 eV off on average, or 7% of the gap (34% at worst), where guessing mid-gap is 31% off. That passed our mark. It gave no value for 2 more. The tests of the method as it's run here weren't blind: the calculation, and our rules for which values count, were refined after results on those cases had been seen, though nothing was fitted to them. Localised holes have come out as much as 0.8 eV too deep, which for Zn in Ga₂O₃ was 108% of the measured depth. Formation energies were checked only for 8 interstitial 3d metals in Si, and were 0.43 eV (16%) from measured ones on average, and mostly too low.", "formation_energies": "They are VASP's, all lowered by 0.06 eV, which is our DFT code's difference from it on single points at a charge of −3, each with its own elements. That is because VASP's PAW files here are lighter."}, "values": {"host_band_gap_in_HSE06_eV": 6.62, "stable_charges": null, "transition_levels": [{"charges": "0/-1", "above_valence_band_eV": null, "below_conduction_band_eV": null}, {"charges": "-1/-2", "above_valence_band_eV": null, "below_conduction_band_eV": null}, {"charges": "-2/-3", "rests_on": "the carrier's orbital in the distorted cell without it, which avoids self-interaction", "above_valence_band_eV": 3.54, "below_conduction_band_eV": 3.08, "kind": "hole localised at the defect"}], "formation_energy_with_fermi_level_at_valence_band_top_eV": {"0": null, "-1": 11.21, "-2": 13.56, "-3": 17.1}, "formation_energy_with_fermi_level_in_mid_gap_eV": 6.95, "growth_for_these_energies": {"favours_the_defect": "most", "chemical_potentials_from_elements_at_0_K_eV": {"Na": -1.18, "Si": -1.6}, "in_equilibrium_with": ["N₂ gas at 1000 K and 1 bar", "solid NaSiON (structure by analogy)"]}, "unpaired_electrons": {"-1": 2, "-2": 1, "-3": 0}, "capture_of_a_carrier": {"charge_before": -2, "captures": "electron", "zero_phonon_line_eV": 3.08, "relaxation_energy_eV": 0.98, "mean_phonon_energy_meV": 99, "huang_rhys_factor": 9.9, "classical_barrier_to_nonradiative_capture_eV": 1.13, "emission_peak_if_radiative_eV": 2.1, "emission_width_at_300_K_eV": 0.75}}, "bader_charges": {"method": "Bader's partition of r²SCAN's density in our DFT code, on VASP's structures and spins, in units of e. They are usually much smaller than formal charges.", "by_the_cell's_charge": {"+3": {"guest": 0.89, "atom_that_it_replaces": 3.26, "nearest_neighbours": [{"element": "O", "count": 2, "mean_charge": -1.64, "in_the_perfect_crystal": -1.7}, {"element": "N", "count": 1, "mean_charge": -2.41, "in_the_perfect_crystal": -2.41}]}, "+1": {"guest": 0.87, "atom_that_it_replaces": 3.26, "nearest_neighbours": [{"element": "O", "count": 2, "mean_charge": -1.63, "in_the_perfect_crystal": -1.7}, {"element": "N", "count": 2, "mean_charge": -2.41, "in_the_perfect_crystal": -2.41}]}, "−1": {"guest": 0.86, "atom_that_it_replaces": 3.26, "nearest_neighbours": [{"element": "O", "count": 2, "mean_charge": -1.65, "in_the_perfect_crystal": -1.7}, {"element": "N", "count": 2, "mean_charge": -2.32, "in_the_perfect_crystal": -2.41}]}, "−3": {"guest": 0.83, "atom_that_it_replaces": 3.26, "nearest_neighbours": [{"element": "O", "count": 1, "mean_charge": -1.63, "in_the_perfect_crystal": -1.7}, {"element": "N", "count": 3, "mean_charge": -2.37, "in_the_perfect_crystal": -2.41}]}}}, "second_code": {"method": "Our DFT code repeated the stable states in r²SCAN as single points on VASP's structures and spins, with its own PAW files and its own energies of the elements. It then searched each for a lower electronic state, with the spin free and the atoms held. The structures, the band edges, any change in a larger supercell and any hydrogen-like estimate are taken from the first calculation, so those aren't checked. For a localised carrier only the closed shell at its structure was repeated, since its energy is taken from that.", "levels_above_valence_band": {"(−2/−3)": {"VASP_eV": 3.54, "dft_eV": 3.51, "difference_as_percent_of_the_gap": -0.4}}, "formation_energy_from_the_elements_in_mid_gap": {"VASP_eV": 7.43, "dft_eV": 7.37, "difference_as_percent": -0.8}, "search_by_charge": {"+3": "It found no state more than 0.05 eV lower.", "+1": "It found no state more than 0.05 eV lower.", "−1": "It found no state more than 0.05 eV lower.", "−3": "It found no state more than 0.05 eV lower."}}}, "HSE06": {"method": {"name": "HSE06 supercell at one k-point, with the atoms relaxed from where r²SCAN left them after a search in PBEsol, and corrected for its size, with r²SCAN's changes of energy in a larger supercell of 160 atoms", "program": "Our DFT code, after the semilocal runs in VASP 6.6.1, with our own scripts for the search, the relaxations and the size correction", "known_error": "As it's run here, against 18 measured levels of s and p elements on a site (13 in Si or Ge), this method was 0.08 eV off on average, or 9% of the gap (36% at worst), and mostly too high, where guessing mid-gap is 32% off. That passed our mark. The tests of the method as it's run here weren't blind: the calculation, and our rules for which values count, were refined after results on those cases had been seen, though nothing was fitted to them. It usually binds a localised hole less deeply than the study in r²SCAN does."}, "values": {"host_band_gap_eV": 6.6, "stable_charges": null, "transition_levels": [{"charges": "+3/+1", "above_valence_band_eV": null, "below_conduction_band_eV": null}, {"charges": "+1/-1", "above_valence_band_eV": null, "below_conduction_band_eV": null}, {"charges": "-1/-2", "above_valence_band_eV": 2.5, "below_conduction_band_eV": 4.09}, {"charges": "-2/-3", "above_valence_band_eV": 2.97, "below_conduction_band_eV": 3.63}], "capture_of_a_carrier": {"charge_before": -2, "captures": "electron", "zero_phonon_line_eV": 3.63, "relaxation_energy_eV": 1.62, "mean_phonon_energy_meV": null, "huang_rhys_factor": null, "classical_barrier_to_nonradiative_capture_eV": null, "emission_peak_if_radiative_eV": 2.01, "emission_width_at_300_K_eV": null}}}, "DD-RSH-CAM": {"method": {"name": "DD-RSH-CAM supercell at one k-point, with the atoms relaxed from where r²SCAN left them after a search in PBEsol, and corrected for its size, with r²SCAN's changes of energy in a larger supercell of 160 atoms", "program": "Our DFT code, after the semilocal runs in VASP 6.6.1, with our own scripts for the search, the relaxations and the size correction", "known_error": "As it's run here, against 16 measured levels of s and p elements on a site (13 in Si or Ge), this method was 0.10 eV off on average, or 10% of the gap (42% at worst), and mostly too high, where guessing mid-gap is 31% off. That passed our mark. It gave no value for 2 more. The tests of the method as it's run here weren't blind: the calculation, and our rules for which values count, were refined after results on those cases had been seen, though nothing was fitted to them. Localised holes have come out over 1 eV too deep, which for Li in MgO is over 150% of the measured depth."}, "values": {"host_band_gap_eV": 8.13, "stable_charges": null, "transition_levels": [{"charges": "+3/+1", "above_valence_band_eV": null, "below_conduction_band_eV": null}, {"charges": "+1/0", "above_valence_band_eV": 2.86, "below_conduction_band_eV": 5.27}, {"charges": "0/-1", "above_valence_band_eV": 3.0, "below_conduction_band_eV": 5.13}, {"charges": "-1/-2", "above_valence_band_eV": 3.65, "below_conduction_band_eV": 4.48}, {"charges": "-2/-3", "above_valence_band_eV": 4.08, "below_conduction_band_eV": 4.05}], "capture_of_a_carrier": {"charge_before": -2, "captures": "electron", "zero_phonon_line_eV": 4.05, "relaxation_energy_eV": 1.19, "mean_phonon_energy_meV": 102, "huang_rhys_factor": 11.7, "classical_barrier_to_nonradiative_capture_eV": 1.71, "emission_peak_if_radiative_eV": 2.85, "emission_width_at_300_K_eV": 0.84}}}}, "agreement": "This defect has no settled list of stable charges in r²SCAN, HSE06 or DD-RSH-CAM, so the functionals aren't compared on those, or on whether it has donor or acceptor levels. Of the levels that can be compared, (−2/−3) differs most: r²SCAN, HSE06 and DD-RSH-CAM put it 53%, 45% and 50% of the way up their gaps, and differ by 8% of the gap. Levels that aren't settled in r²SCAN, HSE06 and DD-RSH-CAM are left out of this comparison, and may differ more. These results aren't independent: the hybrids start from r²SCAN's structures and spins, or from each other's, and try no other charge, and r²SCAN takes HSE06's band edges. At a charge of −2 the two hybrids ended in different structures. Each tried the other's only where its notes say so, and no value of r²SCAN's comes from either.", "formation_energy_from_the_elements_in_mid_gap": {"about": "The guest comes from its element at 0 K, and any atom that it replaces returns to its own, so no compound limits their chemical potentials. The Fermi level is in the middle of HSE06's gap, and each method has its own lowest charge there. The elements have r²SCAN's structures and magnetic orders in each method, but for weak moments and moves worth under 0.05 eV, and any change that r²SCAN found in a larger supercell is added in each. Unless it's noted otherwise, the r²SCAN and rev-vdW-DF2 values are VASP's, shifted by our DFT code's difference from it on single points in r²SCAN. The HSE06 value comes from the same code and supercells as its levels, with no dispersion forces. The rev-vdW-DF2 value comes from single points in VASP on r²SCAN's structures and spins, at each charge within 0.5 eV of the lowest in r²SCAN. HSE06's and rev-vdW-DF2's formation energies haven't been checked against measurements.", "r²SCAN": {"program": "VASP, shifted towards our DFT code", "charge": -2, "energy_eV": 7.37}, "HSE06": {"no_value": "It isn't settled in this method."}, "rev-vdW-DF2": {"no_value": "In r²SCAN the state in mid-gap has a localised carrier that this functional isn't expected to hold, so it wasn't run."}}, "explaining_quantities": {"about": "These are for the first supercell, and the charges that came out stable, except those whose energy is only an estimate. Each functional relaxes from the last one's structure, and stops once it's predicted to gain under 8 meV more (16 in r²SCAN, after its first step), so distances may be a few hundredths of an Å off its own minimum, or still the last one's. One k-point can split bonds that should be equal, by as much as 6% for a soft centre in a narrow gap, and so a splitting of that size doesn't show a real distortion. A guest's move off its site may be false too. Orbitals are Kohn–Sham ones at the supercell's one k-point, which misses the band edges, and count from that functional's own valence-band top with no correction for the cell's charge, so they aren't transition levels. The nearest atoms needn't all be bonded.", "host_band_edges_on_r²SCAN's_structure_with_the_mean_potentials_aligned": {"r²SCAN": {"valence_band_top_eV": 0.0, "conduction_band_bottom_eV": 5.63}, "HSE06": {"valence_band_top_eV": -0.72, "conduction_band_bottom_eV": 5.9}}, "host_static_permittivity_in_r²SCAN_principal_values": [5.4, 6.1, 6.5], "r²SCAN": {"moments_and_shares": "within VASP's atomic spheres", "nearest_atoms_of_the_replaced_atom_Å": {"O": [1.62], "N": [1.72, 1.72, 1.73]}, "by_charge": {"+3": {"is_settled": false, "nearest_atoms_Å": {"O": [2.2, 2.4], "N": [2.64, 2.75]}, "guest_off_its_site_Å": 2.48, "largest_move_of_a_host_atom_Å": 1.84, "the_cell's_moment_μB": 0, "highest_filled_orbital": {"eV": 0.87, "percent_on_the_guest": 0}, "lowest_empty_orbital": {"eV": 2.73, "percent_on_the_guest": 0}}, "+1": {"is_settled": false, "nearest_atoms_Å": {"O": [2.13, 2.34], "N": [2.5, 2.55]}, "guest_off_its_site_Å": 3.01, "largest_move_of_a_host_atom_Å": 1.78, "the_cell's_moment_μB": 0, "highest_filled_orbital": {"eV": 0.54, "percent_on_the_guest": 0}, "lowest_empty_orbital": {"eV": 2.72, "percent_on_the_guest": 0}}, "-1": {"is_settled": false, "nearest_atoms_Å": {"O": [2.14, 2.33], "N": [2.28, 2.5, 2.67]}, "guest_off_its_site_Å": 2.26, "largest_move_of_a_host_atom_Å": 0.42, "the_cell's_moment_μB": 2, "moment_on_the_guest_μB": 0.0, "highest_filled_orbital": {"eV": 0.93, "percent_on_the_guest": 0}, "lowest_empty_orbital": {"eV": 1.66, "percent_on_the_guest": 0}}, "-2": {"is_settled": false, "nearest_atoms_Å": {"O": [1.98], "N": [2.08, 2.15, 2.28]}, "guest_off_its_site_Å": 0.49, "largest_move_of_a_host_atom_Å": 0.88, "percent_of_the_trapped_carrier_on_the_guest": 1}, "-3": {"is_settled": false, "nearest_atoms_Å": {"O": [2.0], "N": [2.1, 2.14, 2.17]}, "guest_off_its_site_Å": 0.33, "largest_move_of_a_host_atom_Å": 0.83, "the_cell's_moment_μB": 0, "highest_filled_orbital": {"eV": 1.18, "percent_on_the_guest": 1}, "lowest_empty_orbital": {"eV": 6.29, "percent_on_the_guest": 0}}}}, "HSE06": {"moments_and_shares": "Hirshfeld's and Voronoi's, in our DFT code", "nearest_atoms_of_the_replaced_atom_Å": {"O": [1.62], "N": [1.72, 1.72, 1.73]}, "by_charge": {"+3": {"is_settled": false, "nearest_atoms_Å": {"O": [2.18, 2.41], "N": [2.64, 2.76]}, "guest_off_its_site_Å": 2.48, "largest_move_of_a_host_atom_Å": 1.86, "the_cell's_moment_μB": 0, "highest_filled_orbital": {"eV": 0.78, "percent_on_the_guest": 1}, "lowest_empty_orbital": {"eV": 3.94, "percent_on_the_guest": 0}}, "+1": {"is_settled": false, "nearest_atoms_Å": {"O": [2.11, 2.37], "N": [2.48, 2.54]}, "guest_off_its_site_Å": 3.0, "largest_move_of_a_host_atom_Å": 1.79, "the_cell's_moment_μB": 0, "highest_filled_orbital": {"eV": 0.47, "percent_on_the_guest": 1}, "lowest_empty_orbital": {"eV": 3.87, "percent_on_the_guest": 0}}, "-1": {"is_settled": false, "nearest_atoms_Å": {"O": [2.14, 2.35], "N": [2.27, 2.51, 2.65]}, "guest_off_its_site_Å": 2.27, "largest_move_of_a_host_atom_Å": 0.4, "the_cell's_moment_μB": 2, "moment_on_the_guest_μB": 0.01, "highest_filled_orbital": {"eV": 0.96, "percent_on_the_guest": 0}, "lowest_empty_orbital": {"eV": 2.75, "percent_on_the_guest": 0}}, "-2": {"is_settled": false, "nearest_atoms_Å": {"O": [2.05], "N": [2.26, 2.43, 2.49]}, "guest_off_its_site_Å": 1.81, "largest_move_of_a_host_atom_Å": 0.6, "the_cell's_moment_μB": 1, "moment_on_the_guest_μB": 0.0, "highest_filled_orbital": {"eV": 1.21, "percent_on_the_guest": 0}, "lowest_empty_orbital": {"eV": 3.08, "percent_on_the_guest": 0}}, "-3": {"is_settled": false, "nearest_atoms_Å": {"O": [2.0], "N": [2.1, 2.14, 2.17]}, "guest_off_its_site_Å": 0.33, "largest_move_of_a_host_atom_Å": 0.83, "the_cell's_moment_μB": 0, "highest_filled_orbital": {"eV": 1.11, "percent_on_the_guest": 2}, "lowest_empty_orbital": {"eV": 7.24, "percent_on_the_guest": 0}}}}, "DD-RSH-CAM": {"moments_and_shares": "Hirshfeld's and Voronoi's, in our DFT code", "nearest_atoms_of_the_replaced_atom_Å": {"O": [1.61], "N": [1.72, 1.72, 1.73]}, "by_charge": {"+3": {"is_settled": false, "nearest_atoms_Å": {"O": [2.15, 2.42], "N": [2.66, 2.74]}, "guest_off_its_site_Å": 2.5, "largest_move_of_a_host_atom_Å": 1.87, "the_cell's_moment_μB": 0, "highest_filled_orbital": {"eV": 0.65, "percent_on_the_guest": 1}, "lowest_empty_orbital": {"eV": 5.9, "percent_on_the_guest": 0}}, "+1": {"is_settled": false, "nearest_atoms_Å": {"O": [2.09, 2.42], "N": [2.52, 2.58]}, "guest_off_its_site_Å": 3.0, "largest_move_of_a_host_atom_Å": 1.81, "the_cell's_moment_μB": 0, "highest_filled_orbital": {"eV": 0.44, "percent_on_the_guest": 0}, "lowest_empty_orbital": {"eV": 5.83, "percent_on_the_guest": 1}}, "0": {"is_settled": false, "nearest_atoms_Å": {"O": [2.11, 2.31], "N": [2.35, 2.55, 2.63]}, "guest_off_its_site_Å": 2.46, "largest_move_of_a_host_atom_Å": 0.32, "the_cell's_moment_μB": 3, "moment_on_the_guest_μB": 0.01, "highest_filled_orbital": {"eV": 0.6, "percent_on_the_guest": 1}, "lowest_empty_orbital": {"eV": 4.45, "percent_on_the_guest": 1}}, "-1": {"is_settled": false, "nearest_atoms_Å": {"O": [2.11, 2.43], "N": [2.28, 2.49]}, "guest_off_its_site_Å": 2.26, "largest_move_of_a_host_atom_Å": 0.42, "the_cell's_moment_μB": 2, "moment_on_the_guest_μB": 0.01, "highest_filled_orbital": {"eV": 1.01, "percent_on_the_guest": 0}, "lowest_empty_orbital": {"eV": 4.91, "percent_on_the_guest": 0}}, "-2": {"is_settled": false, "nearest_atoms_Å": {"O": [1.96], "N": [2.08, 2.14, 2.29]}, "guest_off_its_site_Å": 0.5, "largest_move_of_a_host_atom_Å": 0.85, "the_cell's_moment_μB": 1, "moment_on_the_guest_μB": 0.01, "highest_filled_orbital": {"eV": 0.98, "percent_on_the_guest": 1}, "lowest_empty_orbital": {"eV": 4.64, "percent_on_the_guest": 1}}, "-3": {"is_settled": false, "nearest_atoms_Å": {"O": [1.98], "N": [2.09, 2.13, 2.16]}, "guest_off_its_site_Å": 0.32, "largest_move_of_a_host_atom_Å": 0.81, "the_cell's_moment_μB": 0, "highest_filled_orbital": {"eV": 1.16, "percent_on_the_guest": 2}, "lowest_empty_orbital": {"eV": 8.81, "percent_on_the_guest": 0}}}}}, "structure": {"host": {"relaxed_in": "r²SCAN", "relaxed_by": "our DFT code", "cell": {"a": 8.885, "b": 5.501, "c": 4.856}, "sites": [["Si", "8b", 0.1768, 0.1507, 0], ["O", "4a", 0, 0.2111, 0.0515], ["N", "8b", 0.2182, 0.1241, 0.6551]], "starting_structure": "a measured one from the Crystallography Open Database"}, "defect_in_r²SCAN": {"supercell_vectors_Å": [[8.885, -5.501, 0.0], [-8.885, -5.501, 0.0], [0.0, -5.501, -9.712]], "the_16_nearest_atoms_from_the_guest_by_charge_Å": {"+3, not settled": [["O", -0.41, -0.64, 2.06], ["O", -0.32, 2.36, -0.32], ["N", -2.3, -1.28, 0.18], ["N", 2.23, 1.61, 0.11], ["O", -0.46, -0.86, -2.6], ["Si", -1.91, -1.08, 1.9], ["N", 1.91, 0.32, -2.28], ["N", 2.03, -1.06, 1.97], ["Si", 1.2, 2.87, -0.55], ["N", -2.82, 1.45, 0.21], ["Si", -3.22, -0.04, -0.57], ["O", -0.42, -3.2, -0.56], ["Si", 3.05, 0.64, -1.04], ["Si", 1.1, -1.01, -3.0], ["Si", -1.93, 2.7, -0.55], ["N", 2.18, 0.05, 2.63]], "+1, not settled": [["O", -0.02, -2.1, 0.35], ["O", 0.04, 0.94, -2.14], ["N", 1.99, 1.31, 0.77], ["N", -1.94, 1.45, 0.78], ["O", 0.01, 0.94, 2.61], ["Si", -1.52, -2.49, 0.05], ["N", -2.57, -1.26, 0.78], ["Si", -2.96, 0.24, 0.05], ["N", -2.5, 0.12, -1.62], ["Si", 3.02, 0.22, -0.07], ["N", 2.56, 0.1, -1.7], ["N", 2.69, -1.45, 0.55], ["Si", -1.55, 1.32, -2.41], ["Si", 1.61, 1.21, 2.47], ["O", 0.08, 3.17, 0.33], ["Si", -1.57, 1.31, 2.46]], "-1, not settled": [["O", -0.46, -0.89, 1.89], ["N", 1.61, -1.53, -0.54], ["O", -0.32, 2.12, -0.91], ["N", 2.15, 1.21, -0.42], ["N", -2.19, -1.5, -0.32], ["Si", -1.89, -1.34, 1.44], ["Si", 2.57, -0.35, -1.16], ["Si", 1.27, 2.47, -1.18], ["N", -2.8, 1.22, -0.35], ["Si", 2.58, 1.37, 1.24], ["N", 2.52, -0.15, 2.0], ["Si", -1.91, 2.48, -1.12], ["Si", -3.17, -0.31, -1.1], ["Si", 1.27, -3.01, -1.15], ["O", -0.3, -1.04, -3.3], ["O", -0.3, -3.43, -0.94]], "-2, not settled": [["O", -1.7, 0.49, 0.9], ["N", 0.84, -0.54, -1.83], ["N", 1.72, 0.96, 0.87], ["N", 0.53, -2.04, 0.85], ["Si", -2.94, -0.17, 0.23], ["Si", 1.76, 2.4, 0.09], ["Si", 1.69, 0.72, -2.36], ["N", 1.29, 2.24, -1.59], ["Si", 0.39, -1.98, -2.39], ["Si", 1.78, 0.78, 2.48], ["Si", 0.33, -1.96, 2.53], ["O", -1.19, -2.31, -2.12], ["N", 0.81, -0.48, 3.24], ["Si", 1.6, -3.09, 0.04], ["N", -3.14, -0.41, -1.51], ["N", -3.16, -1.79, 0.88]], "-3, not settled": [["O", -1.75, 0.68, 0.69], ["N", 0.64, -0.39, -1.96], ["N", 1.68, 1.08, 0.78], ["N", 0.34, -2.0, 0.76], ["Si", -3.01, -0.04, 0.13], ["Si", 1.67, 2.52, 0.0], ["Si", 1.56, 0.84, -2.45], ["Si", 0.21, -1.88, 2.37], ["Si", 1.68, 0.86, 2.39], ["Si", 0.28, -1.87, -2.47], ["N", 1.21, 2.37, -1.69], ["N", 0.7, -0.39, 3.14], ["Si", 1.42, -2.97, 0.01], ["O", -1.31, -2.23, -2.25], ["N", -3.25, -0.31, -1.61], ["N", -3.23, -1.66, 0.8]]}}}, "notes": {"on all the methods": ["Charges from +3 to −3 were calculated, in a supercell of 80 atoms whose images lie 10.4 Å apart. There, at one mean-value k-point, away from Γ, VASP relaxed 147 defect structures with PBEsol, and then, with r²SCAN, the best at each charge that the defect held. A relaxation stops, often at its first step in the second functional, once it is predicted to gain under 4 meV more in the first or 8 meV in the second (16 after its first step), and that gain is counted. One that runs out of steps may have up to 50 meV left. The size correction (after Kumagai and Oba) uses a static permittivity of 5.4 to 6.5 by axis. Of the structures in PBEsol, 64 began from random distortions, at charges of +3, +1, 0, −1, −2 and −3. Where PBEsol left other forms near the best there, the lowest few were relaxed in r²SCAN too. Last, twelve in PBEsol began from the best structure of a nearby charge, which led to a lower state at a charge of −1. That stage, with its finds carried to nearby charges, lowered the first supercell's own state by 0.11 eV at −1.", "Only the nearest neighbours are listed, so longer bonds may be left out.", "Every value leaves out spin–orbit coupling, which in r²SCAN hardly changes the host's gap.", "The host was relaxed with its symmetry kept. On a coarser k-mesh that both codes took, VASP's gap with the supercell's PAW files differs from our DFT code's in HSE06 by +0.005 eV (+0.1%), and in DD-RSH-CAM by +0.015 eV (+0.2%).", "DD-RSH-CAM's share of exact exchange comes from the electronic permittivity in r²SCAN, and wasn't made self-consistent. Fitted to the screening in the random-phase approximation on r²SCAN's bands, its inverse range is 1.41 Å⁻¹.", "The search can still miss a lower structure. In 91 settled defects of a random sample, twelve further random starting structures at each charge that they held lowered the least energy at some Fermi level by over 0.1 eV in 11, in r²SCAN's first supercell. The median of those falls was 0.4 eV (17% of the gap), and the largest 1.9 eV. Counting unstable charges too, 27 of 424 states fell by over 0.1 eV. This record's values include no such further random structures.", "At a charge of −1, the search's last stage replaced its earlier state, for a gain of under 0.5 eV. That earlier state could still be the lower in a larger supercell or a hybrid.", "To scale any error here, 0.1 eV is 1.5% of this crystal's gap in HSE06. The tests and other runs of ours that the methods' notes cite mostly used earlier builds of the programs."], "on r²SCAN": ["Aligned by the mean electrostatic potential, HSE06's valence-band top lies 0.72 eV below r²SCAN's, and its conduction-band bottom 0.27 eV above r²SCAN's, whose gap is 5.63 eV with the supercell's settings. Unless it is said below, a deep level stays put while those edges move, so its depth changes by that edge's shift.", "With r²SCAN, VASP also relaxed the states that are stable or nearly so in a larger supercell, of 160 atoms whose images lie 13.2 Å apart, and corrected them likewise. That changed their energies by +0.19 eV at +3, +0.04 eV at +1, −0.03 eV at −1, −0.17 eV at −2 with the hole trapped, −0.11 eV at −2 with the hole trapped in another way and −0.33 eV at −3. The results include those changes, while the structures and the relaxation that follows a capture are the first cell's. Any other charge takes the change of the nearest one that was repeated without a trapped carrier. Counting from the valence-band top, the first cell alone gave (+3/+1) unsettled at 1.13 eV; (+1/−1) unsettled at 2.06 eV; (−1/−2) unsettled at 2.49 eV; (−2/−3) at 3.70 eV. A still larger cell might move (−2/−3) and the formation energy by up to as much again, either way.", "The level (0/−1) isn't given: a further hole may well be held like the one before it, but this method can't show how deeply. Whatever that state's energy, the charges +1 and −1 cross 2.02 eV above the valence-band top and 4.59 eV below the conduction-band bottom, so the acceptor level is at least that deep. The level (−1/−2) isn't settled, since if the localised hole comes out too deep, it comes out too near the valence band. The crossing (−1/−3) doesn't depend on that, and lies 2.95 eV above the valence-band top. At the level (−2/−3) the hole is localised on a single N (one with 1 Na and 2 Si neighbours). Its energy is taken from the orbital that it empties, in the distorted cell with that orbital filled, since r²SCAN would spread it out, and moves with the valence-band top from r²SCAN to HSE06.", "At a charge of −3, it has 1 O at 2.00 Å and 3 N at 2.10 to 2.17 Å, where Si had 1 O at 1.62 Å and 3 N at 1.72 Å, and lies 0.3 Å off the site, and one O atom has moved 0.8 Å away from the defect's site. At a charge of −1, with two unpaired electrons and 69% of the atoms' spin on two N, it has 2 O at 2.14 to 2.33 Å and 2 N at 2.28 to 2.50 Å, where Si had 1 O at 1.62 Å and 3 N at 1.72 Å (of which 2 N are now 3.22 to 3.99 Å away), and lies 2.3 Å off the site. At a charge of +1, it has 2 O at 2.13 to 2.34 Å and 2 N at 2.50 to 2.55 Å, where Si had 1 O at 1.62 Å and 3 N at 1.72 Å (of which 3 N are now 3.11 to 3.74 Å away), and lies 3.0 Å off the site, and one N atom has moved 1.8 Å towards the defect's site, and two N have formed a bond of 1.33 Å. At a charge of +3, it has 2 O at 2.20 to 2.40 Å and 1 N at 2.64 Å, where Si had 1 O at 1.62 Å and 3 N at 1.72 Å (of which 3 N are now 3.02 to 3.92 Å away), and lies 2.5 Å off the site, and one N atom has moved 1.8 Å off its site, and two N have formed a bond of 1.31 Å. At a charge of −2 the defect has the localised hole. 76% of its orbital is on one N, with 7% on another N nearby. The first N's 2 bonds to Si, of 1.63 Å, lengthen by 0.07 Å, and its bond to Na, of 2.17 Å, lengthens by 0.11 Å.", "At a charge of −2 the defect can capture an electron from the conduction-band bottom, which frees 3.08 eV. The atoms then move, by 1.7 amu^½ Å in mass-weighted distance, and give 0.98 eV to phonons, so the emission peaks at 2.10 eV. Of that relaxation, 0.29 eV is the correction for the cell's size, mostly for the ions' polarisation beyond it. The motion and its forces are only those within the cell. By the forces that set off that motion, the phonons' mean energy is 99 meV, and so the Huang–Rhys factor is 9.9. That makes the band 0.73 eV wide at half its height in the cold, and 0.75 eV at 300 K. The two states' parabolas cross 1.1 eV up, which is the classical barrier to capture without light. Any error in HSE06's gap passes into these energies. Stiff modes rule the phonons' mean energy, so the Huang–Rhys factor is a lower bound. The electron is taken from its band's edge, though by this method it first traps itself in this crystal, by perhaps 0.17 eV, which would lower the zero-phonon line by as much. In our tests of an earlier version of this method in GaN, emission peaks were 0.15 to 0.9 eV too low, or 4 to 26% of its gap.", "These further numbers aren't settled. States at a charge of +2 and 0 aren't counted, since this method can't put a further, loosely held hole on the same footing as the trapped first one. If they are counted, then by r²SCAN's own states, at +3, +2, +1, 0, −1, −2 and −3, without the trapped one, the metastable (+3/+2) lies 1.81 eV above the valence-band top, and the metastable (0/−1) lies 1.97 eV above the valence-band top.", "By this method a hole also traps itself in the perfect crystal, by 0.26 eV, so no more than the rest of its depth binds it to the defect. Whether a charge more positive than 0 is stable isn't known, since that turns on an energy that this method can't give.", "These numbers aren't settled, and are only for information. The charges that came out stable are +3, +1, −1, −2 and −3. With the Fermi level at the valence-band top, the formation energy came out at 5.06 eV at a charge of +3, 7.16 eV at +1 and 10.96 eV or less at 0. A bound isn't a run's energy, but that of the next charge with a weakly bound carrier added. Counted from the valence-band top, the runs put the level (+3/+1) at 1.05 eV, the level (+1/−1) at 2.02 eV and the level (−1/−2) at 2.36 eV.", "N₂ and O₂ are taken as no richer than at 1000 K and 1 bar, and all else is at 0 K. With the Fermi level less than 0.92 eV below the conduction-band bottom its energy is below zero, so it would form until it had pushed the Fermi level back.", "The supercell's shape and volume were held, and the strain around this Na reaches its images, so the formation energies may be too high or too low.", "The size correction reaches 3.3 eV in the first supercell, so the energy at a charge of −3 is less sure. The charge −2 may not be stable, since its hole moves with a band edge that may lie far beyond HSE06's. HSE06 often makes so wide a gap too narrow, by a few tenths of an eV or, in the widest, by over 2 eV, so levels may lie further from one edge or both than is given, and one just inside the true gap may be missed. The edges' error also passes into the formation energies of charged states, and of those with a shallow or localised carrier.", "The chemical potentials rest on energies at 0 K in r²SCAN, by our DFT code, of the elements, the host and any competing phases, each relaxed within its symmetry and searched for lower magnetic states in small cells. Those phases were picked from lists of known and predicted crystals by earlier calculations and learned potentials' estimates, so one may have been missed. Unmeasured cells that seem to be only the host with a little of the guest weren't counted.", "The formation energy depends only on the difference between the two chemical potentials, and other pairs may give the same.", "The potentials depend on a compound of which our lists have no measured structure. If it isn't really so stable, the defect would usually cost less.", "Between the charges +3 and +1 this Na's Bader charge changes by only 0.02 e, so the carriers that make that difference probably lie mostly on the host's atoms.", "Between the charges +1 and −1 this Na's Bader charge changes by only 0.01 e, so the carriers that make that difference probably lie mostly on the host's atoms.", "Between the charges −1 and −3 this Na's Bader charge changes by only 0.03 e, so the carriers that make that difference probably lie mostly on the host's atoms.", "At a charge of −1, +1 and +3 it has moved so far that it is really an interstitial beside a vacancy.", "This Na has no valence electron left to give once the defect's charge is −3, so at +1 and +3 the further holes are on the host's atoms."], "on HSE06": ["Our DFT code then relaxed the perfect cell and eight of the defect's structures in HSE06, on the same lattice. The perfect cell's atoms hardly moved. The valence-band top and the gap of 6.60 eV are HSE06's by our DFT code for the crystal's own cell, whose atoms were relaxed likewise, but on a k-mesh and with its symmetry kept. That narrowed the gap by 0.02 eV.", "At each structure's end our DFT code searched for a lower electronic state, with the net spin free. The atoms were held in that search, so it can miss a state that is lower only once they have moved. For the states that count it found none more than 0.03 eV lower.", "With r²SCAN, VASP also relaxed the states that are stable or nearly so in a larger supercell, of 160 atoms whose images lie 13.2 Å apart, and corrected them likewise. That changed their energies by +0.19 eV at +3, +0.04 eV at +1, −0.03 eV at −1, −0.17 eV at −2 and −0.33 eV at −3. HSE06 wasn't run in that cell, and its energies at those charges are given the same changes. A still larger cell might move a level by up to as much again, either way. Any other charge takes the change of the nearest one that was repeated without a trapped carrier. Where its own hole is spread and not trapped, that state takes the change of the one without it.", "As the Fermi level rises through the gap, the defect's charge seems to go from +3 to +1, then −1, then −2, then −3. (+3/+1) isn't settled: at a charge of +2, its electron might trap itself in so polar a crystal, and no distortion that would trap it was calculated. Whatever that state's energy, the charges +3 and +1 cross 1.11 eV above the valence-band top and 5.49 eV below the conduction-band bottom. The charge of +1 may not be stable at all, since the state at a charge of +2 may lie lower. (+1/−1) isn't settled: at a charge of 0, a further hole may well be held like the one before it, but this method can't show by how much. Whatever that state's energy, the charges +1 and −1 cross 2.21 eV above the valence-band top and 4.38 eV below the conduction-band bottom, so the acceptor level is at least that deep. The charge of +1 may not be stable at all, since the state at a charge of 0 may lie lower. (−1/−2) lies 2.50 eV above the valence-band top and 4.09 eV below the conduction-band bottom. (−2/−3) lies 2.97 eV above the valence-band top and 3.63 eV below the conduction-band bottom.", "Counting from the valence-band top, the study from r²SCAN's energies, in HSE06's gap of 6.62 eV on r²SCAN's structure, has (+3/+1) unsettled at 1.05 eV; (+1/−1) unsettled at 2.02 eV; (−1/−2) unsettled at 2.36 eV; (−2/−3) at 3.54 eV. That study's energy at a charge of −2 isn't plain r²SCAN's, whose self-interaction tends to spread a carrier. The trapped hole's energy is taken from its orbital, as calculated in the same structure without that carrier. Not all of that study's levels are settled.", "At a charge of −3, it has 1 O at 2.00 Å and 3 N at 2.10 to 2.17 Å, where Si had 1 O at 1.62 Å and 3 N at 1.72 Å, and lies 0.3 Å off the site, and one O atom has moved 0.8 Å away from the defect's site. At a charge of −2, with one unpaired electron and 69% of the atoms' spin on one N, it has 1 O at 2.05 Å and 3 N at 2.26 to 2.49 Å, where Si had 1 O at 1.62 Å and 3 N at 1.72 Å (of which 1 N is now 3.63 Å away), and lies 1.8 Å off the site. At a charge of −1, with two unpaired electrons and 71% of the atoms' spin on two N, it has 2 O at 2.14 to 2.35 Å and 3 N at 2.27 to 2.65 Å, where Si had 1 O at 1.62 Å and 3 N at 1.72 Å (of which 2 N are now 3.24 to 4.01 Å away), and lies 2.3 Å off the site. At a charge of +1, it has 2 O at 2.11 to 2.37 Å and 2 N at 2.48 to 2.54 Å, where Si had 1 O at 1.62 Å and 3 N at 1.72 Å (of which 3 N are now 3.11 to 3.74 Å away), and lies 3.0 Å off the site, and one N atom has moved 1.8 Å towards the defect's site, and two N have formed a bond of 1.31 Å. At a charge of +3, it has 2 O at 2.18 to 2.41 Å and 1 N at 2.64 Å, where Si had 1 O at 1.62 Å and 3 N at 1.72 Å (of which 3 N are now 3.06 to 3.93 Å away), and lies 2.5 Å off the site, and one N atom has moved 1.9 Å off its site, and two N have formed a bond of 1.29 Å.", "The defect's own relaxation in HSE06 gained 0.03 eV at +3, 0.04 eV at +1, 0.04 eV at −1, 0.04 eV at −2 and 0.01 eV at −3. With self-interaction taken out, the study in r²SCAN traps a hole 3.54 eV from the valence-band top, at a charge of −2. Methods can differ by half an eV or more on such a carrier, even on one structure.", "At a charge of −2 the defect can capture an electron from the conduction-band bottom, which frees 3.63 eV. The atoms then rearrange, by 8.3 amu^½ Å in mass-weighted distance, and give 1.62 eV to phonons, so the emission peaks at 2.01 eV. Of that relaxation, 0.35 eV is the correction for the cell's size, mostly for the ions' polarisation beyond it. The motion and its forces are only those within the cell. An atom moves by 1.5 Å or more, even to the nearest copy of the final structure. Any error in HSE06's gap passes into these energies. So this capture's relaxation probably includes a step from one well to another, which one pair of parabolas doesn't describe, and no phonon energy, Huang–Rhys factor, barrier or width is given. This hybrid's light, as it's calculated here, wasn't checked against measurement.", "These further numbers aren't settled. States at a charge of +2 and 0 aren't counted, since a carrier is held only weakly or loosely, and a distortion that wasn't calculated might trap it. If they are counted, then by HSE06's own states, at +3, +2, +1, 0, −1, −2 and −3, the metastable (0/−1) lies 1.82 eV above the valence-band top, the metastable (+3/+2) lies 2.09 eV above the valence-band top, the uncounted state at a charge of 0 misses being stable by 0.39 eV and the uncounted state at a charge of +2 misses being stable by 0.98 eV.", "HSE06 often makes so wide a gap too narrow, by a few tenths of an eV or, in the widest, by over 2 eV, so levels may lie further from one edge or both than is given, and one just inside the true gap may be missed.", "The search can miss holes that are trapped on separate anions, and the hybrid was given a further start for them only where its notes say so, on one choice of atoms. So a state with several holes may lie lower than any here, by some tenths of an eV or more, which would move or add levels on the valence band's side.", "At a charge of −1, +1 and +3 it has moved so far that it is really an interstitial beside a vacancy.", "This Na has no valence electron left to give once the defect's charge is −3, so at +1 and +3 the further holes are on the host's atoms."], "on DD-RSH-CAM": ["Our DFT code then relaxed the perfect cell and eight of the defect's structures in DD-RSH-CAM, on the same lattice. The perfect cell's atoms moved by up to 0.09 Å, which gained 0.27 eV, and the defect's structures were given the same moves beforehand. The valence-band top and the gap of 8.13 eV are DD-RSH-CAM's by our DFT code for the crystal's own cell, whose atoms were relaxed likewise, but on a k-mesh and with its symmetry kept. That narrowed the gap by 0.09 eV. DD-RSH-CAM's share of exact exchange falls from 100% at short range to 31% at long range, which is the inverse of the crystal's electronic permittivity, and is half way between at 0.3 Å.", "At each structure's end our DFT code searched for a lower electronic state, with the net spin free. The atoms were held in that search, so it can miss a state that is lower only once they have moved. For the states that count it found none more than 0.03 eV lower.", "With r²SCAN, VASP also relaxed the states that are stable or nearly so in a larger supercell, of 160 atoms whose images lie 13.2 Å apart, and corrected them likewise. That changed their energies by +0.19 eV at +3, +0.04 eV at +1, −0.03 eV at −1, −0.17 eV at −2 and −0.33 eV at −3. DD-RSH-CAM wasn't run in that cell, and its energies at those charges are given the same changes. A still larger cell might move a level by up to as much again, either way. Any other charge takes the change of the nearest one that was repeated without a trapped carrier. Where its own hole is spread and not trapped, that state takes the change of the one without it.", "As the Fermi level rises through the gap, the defect's charge seems to go from +3 to +1, then 0, then −1, then −2, then −3. (+3/+1) isn't settled: at a charge of +2, its electron might trap itself in so polar a crystal, and no distortion that would trap it was calculated. Whatever that state's energy, the charges +3 and +1 cross 2.15 eV above the valence-band top and 5.98 eV below the conduction-band bottom. The charge of +1 may not be stable at all, since the state at a charge of +2 may lie lower. (+1/0) lies 2.86 eV above the valence-band top and 5.27 eV below the conduction-band bottom. (0/−1) lies 3.00 eV above the valence-band top and 5.13 eV below the conduction-band bottom. (−1/−2) lies 3.65 eV above the valence-band top and 4.48 eV below the conduction-band bottom. (−2/−3) lies 4.08 eV above the valence-band top and 4.05 eV below the conduction-band bottom.", "Counting from the valence-band top, the study from r²SCAN's energies, in HSE06's gap of 6.6 eV, has (+3/+1) unsettled at 1.05 eV; (+1/−1) unsettled at 2.02 eV; (−1/−2) unsettled at 2.36 eV; (−2/−3) at 3.54 eV. That puts (−2/−3) 3.08 eV below HSE06's conduction-band bottom. That study's energy at a charge of −2 isn't plain r²SCAN's, whose self-interaction tends to spread a carrier. The trapped hole's energy is taken from its orbital, as calculated in the same structure without that carrier. Not all of that study's levels are settled.", "At a charge of −3, it has 1 O at 1.98 Å and 3 N at 2.09 to 2.16 Å, where Si had 1 O at 1.61 Å and 3 N at 1.72 Å, and lies 0.3 Å off the site, and one O atom has moved 0.8 Å away from the defect's site. At a charge of −2, with one unpaired electron and 76% of the atoms' spin on one N, it has 1 O at 1.96 Å and 3 N at 2.08 to 2.29 Å, where Si had 1 O at 1.61 Å and 3 N at 1.72 Å, and lies 0.5 Å off the site, and one O atom has moved 0.9 Å away from the defect's site. At a charge of −1, with two unpaired electrons and 76% of the atoms' spin on two N, it has 2 O at 2.11 to 2.43 Å and 2 N at 2.28 to 2.49 Å, where Si had 1 O at 1.61 Å and 3 N at 1.72 Å (of which 2 N are now 3.21 to 4.01 Å away), and lies 2.3 Å off the site. At a charge of 0, with three unpaired electrons and 77% of the atoms' spin on three N, it has 2 O at 2.11 to 2.31 Å and 2 N at 2.35 to 2.55 Å, where Si had 1 O at 1.61 Å and 3 N at 1.72 Å (of which 2 N are now 3.36 to 4.15 Å away), and lies 2.5 Å off the site. At a charge of +1, it has 2 O at 2.09 to 2.42 Å and 2 N at 2.52 to 2.58 Å, where Si had 1 O at 1.61 Å and 3 N at 1.72 Å (of which 3 N are now 3.08 to 3.72 Å away), and lies 3.0 Å off the site, and one N atom has moved 1.8 Å off its site, and two N have formed a bond of 1.30 Å.", "The defect's own relaxation in DD-RSH-CAM gained 0.20 eV at +3, 0.12 eV at +1, 0.13 eV at 0, 0.11 eV at −1, 0.07 eV at −2 and 0.06 eV at −3. With self-interaction taken out, the study in r²SCAN traps a hole 3.54 eV from the valence-band top, at a charge of −2. Methods can differ by half an eV or more on such a carrier, even on one structure.", "At a charge of −2 the defect can capture an electron from the conduction-band bottom, which frees 4.05 eV. The atoms then move, by 1.8 amu^½ Å in mass-weighted distance, and give 1.19 eV to phonons, so the emission peaks at 2.85 eV. Of that relaxation, 0.30 eV is the correction for the cell's size, mostly for the ions' polarisation beyond it. The motion and its forces are only those within the cell. By the forces that set off that motion, the phonons' mean energy is 102 meV, and so the Huang–Rhys factor is 12. That makes the band 0.82 eV wide at half its height in the cold, and 0.84 eV at 300 K. The two states' parabolas cross 1.7 eV up, which is the classical barrier to capture without light. Any error in DD-RSH-CAM's gap passes into these energies. Stiff modes rule the phonons' mean energy, so the Huang–Rhys factor is a lower bound. This hybrid's light, as it's calculated here, wasn't checked against measurement.", "These further numbers aren't settled. A state at a charge of +2 isn't counted, since a carrier is held only weakly or loosely, and a distortion that wasn't calculated might trap it. If it is counted, then by DD-RSH-CAM's own states, at +3, +2, +1, 0, −1, −2 and −3, the metastable (+3/+2) lies 3.01 eV above the valence-band top, and the uncounted state at a charge of +2 misses being stable by 0.86 eV.", "The charge 0 is stable by only 0.07 eV, which is within this method's error, so it may not be stable at all. In our tests on oxides of Zn, Cd or main-group metals, DD-RSH-CAM's gap was usually wider than the measured one, in nine of them by 0.7 eV on average. So this gap may be too wide, and levels may lie nearer one edge or both than is given.", "The search can miss holes that are trapped on separate anions, and the hybrid was given a further start for them only where its notes say so, on one choice of atoms. So a state with several holes may lie lower than any here, by some tenths of an eV or more, which would move or add levels on the valence band's side.", "At a charge of −1, 0 and +1 it has moved so far that it is really an interstitial beside a vacancy.", "This Na has no valence electron left to give once the defect's charge is −3, so at +1 the further holes are on the host's atoms."]}, "run_times": ["HSE06 single point, with a search for lower states, in our DFT code (80 atoms): 17 s on one H200.", "HSE06 relaxation, with a search for lower states, in our DFT code (80 atoms): 10 s on one H200.", "HSE06 band edges of the host in our DFT code (10 atoms): 11 s on 16 vCPUs (AMD EPYC).", "HSE06 relaxation of the host's own cell in our DFT code (10 atoms): 100 s on 8 vCPUs (Intel Xeon).", "HSE06 band edges of the host in our DFT code (10 atoms): 27 s on 8 vCPUs (Intel Xeon).", "HSE06 relaxation, with a search for lower states, in our DFT code, 8 runs (80 atoms): 210 to 1,403 s each on 8 vCPUs (AMD EPYC, Intel Xeon).", "DD-RSH-CAM single point, with a search for lower states, in our DFT code (80 atoms): 17 s on one H200.", "DD-RSH-CAM relaxation, with a search for lower states, in our DFT code (80 atoms): 17 s on one H200.", "DD-RSH-CAM band edges of the host in our DFT code (10 atoms): 16 s on 16 vCPUs (AMD EPYC).", "DD-RSH-CAM relaxation of the host's own cell in our DFT code (10 atoms): 52 s on 8 vCPUs (AMD EPYC).", "DD-RSH-CAM band edges of the host in our DFT code (10 atoms): 79 s on 8 vCPUs (Intel Xeon).", "DD-RSH-CAM relaxation, with a search for lower states, in our DFT code, 8 runs (80 atoms): 343 to 1,580 s each on 8 vCPUs (AMD EPYC).", "HSE06 single point, with a search for lower states, in our DFT code (80 atoms): 128 s on 8 vCPUs (Intel Xeon).", "DD-RSH-CAM single point, with a search for lower states, in our DFT code (80 atoms): 101 s on 8 vCPUs (AMD EPYC).", "HSE06 single point of a reference in our DFT code, 2 runs (1 to 2 atoms): 11 to 18 s each on 8 vCPUs (AMD EPYC).", "r²SCAN single point, with a search for lower states, in our DFT code, 6 runs (80 atoms): 33 to 89 s each on 8 vCPUs (AMD EPYC, Intel Xeon).", "r²SCAN single point of a reference in our DFT code, 2 runs (1 to 2 atoms): 3 to 4 s each on 8 vCPUs (AMD EPYC)."]}